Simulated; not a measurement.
{"formula": "AcRuOsSi2", "space_group": "I-4m2", "property": "Mössbauer parameters", "of": {"nucleus": "189Os"}, "method": {"name": "r²SCAN", "program": "dft", "known_error": "These runs use's own PAW data, which differ from the ground state's."}, "notes": ["The parameters are for atoms at rest. Velocities are for the γ ray of 36.2 keV. The coupling is eQVzz, for the ground level's tabulated quadrupole moment Q of +860 mb (Stone, IAEA, INDC(NDS)-0833, 2021).", "The isomer shift is against a source of ¹⁸⁹Ir, from the density at the nucleus by a straight line that is fitted to the measured shifts of 5 sites. So few sites, none of them in an alloy, make the known error itself unsure, and three of them are complex ions, which we calculated in salts of our own choice. We haven't compared this nucleus's calculated couplings with measured ones.", "Spin–orbit coupling is left out, which can move the gradients at and beside Os. In our tests it moved some heavy elements' by next to nothing, and Bi's in Bi₂Se₃ by over half."], "values": {"sites": {"Os": {"isomer_shift_mm_per_s": 0.1, "quadrupole_coupling_mm_per_s": 14.01, "Vzz_1e21_V_per_m2": 19.7, "asymmetry": 0, "Vzz_axis": "along c"}}}, "structure": {"cell": {"a": 4.267, "c": 10.445}, "sites": [["Ac", "2a", 0, 0, 0], ["Ru", "2c", 0, 0.5, 0.25], ["Os", "2d", 0, 0.5, 0.75], ["Si", "4e", 0, 0, 0.3519]], "relaxed_in": "r²SCAN", "starting_structure": "a calculated one from the Alexandria database"}, "ground_state": {"method": "r²SCAN", "program": "dft", "energy_above_hull_meV_per_atom": 0, "magnetic_order": "none"}, "notes_on_the_results": {"notes": ["By Löwdin's projections in the DFT code, Os's d orbitals hold 7.23 electrons, and dxy + dx²−y² − (dxz + dyz)/2 − dz² is −0.20, with z along the axis of Vzz. These counts move charge from anions to cations, so they compare only between sites with like neighbours, and to about 0.03 electron. A positive imbalance makes Vzz more positive, but uneven p orbitals, which aren't counted, often outweigh it."]}, "run_times": {"this_property": ["r²SCAN single point with electric field gradients (5 atoms, 4,096 k-points): 37 s on 4 vCPUs (Intel Xeon).", "r²SCAN single point with electric field gradients on a coarser k-mesh as a check (5 atoms, 1,944 k-points): 17 s on 4 vCPUs (Intel Xeon).", "r²SCAN single point (5 atoms, 972 k-points): 12 s on 4 vCPUs (AMD EPYC).", "Together these used 4.4 vCPU-minutes."]}}